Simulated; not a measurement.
{"film": "Ni", "face": "Ni(111)", "precursor": "Ni(dmap)2", "co_reactants": ["SiH4"], "abbreviations": {"Hdmap": "1-dimethylamino-2-propanol, C5H13NO", "dmap": "1-dimethylamino-2-propoxide, C5H12NO"}, "about": "A calculated cycle of thermal atomic layer deposition (ALD), in growth on one face of the film itself, so it says nothing of nucleation on another material. Its values are calculated, and use a measurement only where they say so. The precursor and the process may never have been tried, and volatility wasn't calculated. * marks an adsorbed species, (g) a gas and (s) a solid. Formulas show which atoms are joined, and no multiple bonds.", "caveat": "In rev-vdW-DF2's tests of this slab with Cl, CO and an adatom, a finer k-mesh than the energies' moved an energy of adsorption by up to 0.01 eV (0.8%), a wider cell (where the site was the same) by 0.007 eV (0.4%), and more held layers by 0.01 eV (0.6%), where the percentages are of those energies' mean size. r²SCAN+rVV10 makes the clean slab a stronger magnet than rev-vdW-DF2 does (0.81 μB an atom against 0.65), and can stand apart on it: counted from CH₄ and H₂, it puts a C atom 0.48 eV higher, against at most 0.13 on the pure metals without spin.", "series": ["Thermal ALD on Ni(111) with SiH4, in which the metal's precursor changes", "Thermal ALD on Ni(111) from Ni(dmap)2, in which the co-reactant changes", "Thermal ALD from Ni(dmap)2 and SiH4, in which the film or its face changes"], "conditions": "Ni(dmap)2 at 10 Pa for 2 s, then SiH4 at 100 Pa for 10 s, each followed by 5 s in vacuum.", "method": {"slab": "The slab was cut from the crystal at rev-vdW-DF2's lattice (a = 3.497 Å), and is 6.1 Å thick, with its lowest 50% of atoms held. It's a magnet in rev-vdW-DF2, with up to 0.7 μB on an atom, and the learned potentials that proposed its structures take no spin.", "dft": "Plane-wave PAW DFT in our DFT code. Each adsorbed fragment and each step was calculated alone on a slab about 11 to 14 Å wide. Learned potentials proposed poses and paths, and rev-vdW-DF2 gave the structures and the adsorbates' harmonic vibrations. r²SCAN+rVV10, optB88-vdW and RPBE are single points on those. optB88-vdW is close kin to rev-vdW-DF2, so their agreement shows little. RPBE has no dispersion, and can leave a molecule unbound on those structures, which acts as a false barrier to its landing, so its kinetics means little for bulky precursors.", "network": "The steps were listed by rule: the loss of each ligand, the scissions of small fragments, chosen transfers of H and of ligands, and the ways to volatile products. A step outside that list may be faster. A metal complex or silane that any of our cycles doses is taken only in the pose in which it lands, even where a step makes it on the face. Some have a form that is lower by 0.2 to about 2 eV, so such a step can be far too slow. A larger ligand breaks down only by the one or two routes that a rough search with the learned potential PET-MAD found easiest, and takes H in one order. That choice matters: for one Ru precursor, adding other cycles' carbon fragments cut the growth 7 to 600 times, and the precursor's own deposition thousands of times.", "rates": "Harmonic transition-state theory, on the adsorbates' own modes less a saddle's lowest, with those under 50 cm⁻¹ raised to that, and ideal gases with their full entropy. There's no tunnelling, and equivalent paths count once. Diffusion and a molecule's landing in its adsorbed state are assumed to have no barrier. An atom joins or leaves a solid, with no barrier, as a bare adatom. On a flat face a lone one usually lies well above the solid, so the last ligand may leave more easily at a real step or island. A metal atom can also do so with one of the face's O, as at a kink, and in a further run with one halogen. Either can give etching, which may or may not be real. Where DFT's layers of a compound film's own elements, or of Al or Zn, gather into islands, atoms also pass straight between those and the solids, which can speed etching as well as growth, though a step's values are a lone adatom's. Other atoms first have to leave theirs.", "simulation": "Our own mean-field rate equations, with 15 sites a nm² and nothing fitted to measurements, ran from the clean face for up to 100 cycles. Residues can go on building up for thousands, so even a growth that isn't marked as still changing may later fall, or stop. By-products never return, one with a metal, Si or B but no C or H leaves no faster than its vapour pressure in that functional allows (where it isn't also a reactant, and the calculated solids and 100 Pa of O2 can make it up; RPBE's is often many powers of ten above the others', and can give false etching), and the face keeps its structure. In a cycle, residues stay on top and block the face, and a solid that their chemical potentials favour is only noted. The precursor was also run by itself, on the steps that all its cycles on this face share, and once more with its metal's carbides, nitrides, oxides and phosphides free to grow and one atomic layer of the film within reach. Any carbon of its own can also become graphite, with no barrier, in a third such run, and in no other. In those three its own O, and its N except on a nitride, are crowded as its other fragments are. No other solid has a surface of its own, so the model can miss the growth of an oxide that ends a real window. The cycles ended sooner only where they repeated exactly, or were very slow to integrate. Any others are marked as still changing if their deposit varied by over 5% plus 0.005 atoms a nm² in the last 30, unless they swing. A swing's mean can depend on the time steps. Si or B that nothing takes up stays adsorbed, so its dose limits itself by assumption. Bare foreign adatoms that are under 1e-20 a site name no solid, unless the face also holds islands of them, or bare carbon chains.", "crowding": "A fragment's binding weakens as in DFT's layers of it, or of one with the same two or more atoms other than H, and steeply beyond the densest, which a small cell can make too sharp for a large ligand. Any other, and NH3, is raised by the layer's spreading pressure times its van der Waals footprint, and if it's volatile by at most its binding. Any attraction in DFT's layers is left out, unless single atoms gather into islands. A gas with a calculated vapour pressure counts as volatile above 1e-4 Pa, a sharp switch that can itself start or stop the growth. Only this cycle's own layers lend their curves, so another cycle on this face may crowd the same fragment differently. A molecule that may lie on top of the layer takes almost no room, so one that evaporates slowly can pile up past a layer. A metal complex's saddle is raised as its reactants are, and any other by the mean of its two sides. There are no hydrogen bonds between unlike species, so NH3 and H2O are hindered too much. In 5678 of our rev-vdW-DF2 calculations of a fragment or a saddle in a layer of another, made after this rule was chosen, the mean rise was 0.52 eV, and 0.80 eV by this rule, whose mean error was 0.50 eV (77% of the rises' mean size). 40% of those layers were of O, CO, Cl or F, and 75% on pure metals. A full layer can jam, since a step's products need their whole size in it, which can give a false lack of growth. Growth can be very sensitive to those sizes: making one residue 7% smaller cut one cycle's a hundredfold, and giving fragments that differ only in H their own sizes, in place of one, moved some onsets by over 200 K, in several functionals alike. The model also assumes that H crowds only H, that bare metal atoms crowd only each other, that a co-reactant's own O, N, halogen, Si, B, Al or Zn species crowd only each other (but for O beside a halide or oxide precursor), and that all the rest crowd each other. In DFT's layers those groups do crowd each other. The assumption stands in for a real layer's defects and for reactions on top of it, so the groups' amounts can add up to more than a real face holds. One further run has a single group. Where a layer was calculated in two cells, and its lone fragment binds more strongly in the wider one than in the narrower, that gain is left out, as is any smaller repulsion."}, "checks_against_measurements": ["This model missed our pass mark against published processes (70% of each outcome right, and temperatures within 50 K, better than guessing their median and 75% in order). So did an earlier version, whose cases guided its changes. It ran at its own doses, on flat faces, and is fitted to no case, but wasn't built blind to any. Growth counted, self-limited or not, at any temperature that the paper tried, unless one foreign solid stayed favoured. The figures are rev-vdW-DF2's. Its new cases are too few for a pass. Of 6 processes that grew the metal, it grew it in 3, but all of those are just old cases with one more dose. In 6 that grew an oxide or a nitride, it grew no metal, but nothing else either. For 7 precursors, its temperatures of decomposition were a mean 219 K from the published ones (42% of the absolute temperature; +162 K with its sign), or 120 K (23%; +40 K) if their carbon can become graphite, against 85 K for guessing their median. Many of the published ones are only upper bounds, and one is disputed. On the old cases, which are no test of the changes, it grew the metal in 19 of the 24 that did (RPBE in 4, and rev-vdW-DF2 in 2 if every adsorbate crowds every other), and wrongly in 3 of the 11 that didn't. It was off by 78 K (16%; +58 K) in 18 lowest reported temperatures of growth, against 47 K for guessing, and by 267 K (50%; +255 K) in 8 of decomposition, or 126 K (24%; +37 K) with graphite, against 86 K. Temperatures outside 50 to 650 °C count as those ends, and without graphite 9 of the 15 precursors didn't decompose below 650 °C. Most of the processes that grew the metal burn the ligands of Ru, Rh or Ir, and none confirms the model's growth from a chloride, or of a silicide or an aluminide.", "The model also missed our pass mark on published processes for Co, Cu, Ni, Pt, W and four nitrides, with no silicide or aluminide among them. They were listed beforehand, but the model was then changed after runs on closely related cycles, and a few weren't calculated. In rev-vdW-DF2 it grew the metal in 13 of 15 that did (7 if every adsorbate crowds every other, and 4 in RPBE), though two of those were only a Cu precursor's own decomposition. The count stayed at 13 until more of nitrogen's steps were added, which made it 14, but that came after these results had been seen, so the gain is no test. It grew the metal in just 2 of 12 more that had been set aside as poorer tests. It grew a conducting nitride in 2 of 10 that did, and only from 450 °C. Of 28 that gave an oxide, another nitride or nothing, it wrongly grew the conductor in 11 (4 with that crowding), and nothing in 14. With O₂ or O₃ as the only co-reactant, all 12 processes of Co, Cu, Ni and W really gave oxides, but it gave the metal in 7. It was off by a mean 122 K (23% of the absolute temperature; +89 K with its sign) in 11 lowest reported temperatures of growth, most of all on the nitrides, against 79 K for guessing their median. In 11 temperatures of decomposition, many only bounds and none on Cu or Ni, it was off by 264 K (51%; +264 K), or 135 K (26%; +84 K) with graphite, against 66 K. Those figures count as 650 °C the 2 that didn't grow below that, and the 7 that didn't decompose (1 with graphite).", "Against the tabulated enthalpies of 26 whole reactions of 12 precursors (halides, carbonyls and RuO₄), for each molecule of precursor, the mean absolute error was 1.57 eV (47% of the mean size) in rev-vdW-DF2, 1.59 (47%) in r²SCAN+rVV10, 1.94 (57%) in optB88-vdW and 1.76 (52%) in RPBE. Every one was too far uphill in every method, so the methods' spread doesn't show this error. VASP repeated three of them in all but RPBE, and was a further 0.05 to 0.36 eV uphill (2% to 13% of the error). In rev-vdW-DF2, 93 differences between them of over 0.3 eV (5.1 on average) were 15% off, and 95% had the right sign. So rev-vdW-DF2 missed our pass mark (0.5 eV and 15%). For 3 that burn two precursors' ligands, the mean absolute error was 5.53 eV (8.9% of the mean size) in rev-vdW-DF2, 4.46 (7.1%) in r²SCAN+rVV10, 5.67 (9.1%) in optB88-vdW and 4.88 (7.8%) in RPBE. So rev-vdW-DF2 missed our pass mark (the same).", "Against 15 barriers of small molecules on Ru, Rh, Ir and NiAl, derived from measurements (three are those of functionals that match molecular beams, one of them RPBE), the mean absolute error was 0.41 eV (46% of the mean size) in rev-vdW-DF2, 0.50 (55%) in r²SCAN+rVV10, 0.35 (39%) in optB88-vdW and 0.16 (18%) in RPBE. On average rev-vdW-DF2 put the 7 from the gas 0.56 eV (77%) too low, the 5 splittings on the surface 0.29 eV (31%) too low and the 3 recombinations 0.28 eV (22%) too high. In rev-vdW-DF2, 29 differences between them of over 0.2 eV (0.87 on average) were 58% off, and 86% had the right sign. So rev-vdW-DF2 missed our pass mark (0.2 eV and 25%, with differences under 50% off and 85% right in sign). RPBE met it. Trends between faces are barely tested. No measured case had a halogen, a precursor or a large ligand, or was on Mo or a silicide.", "Against 9 binding energies of H, O and small molecules on Ru, Rh and Ir, derived from measurements, the mean absolute error was 0.33 eV (29% of the mean size) in rev-vdW-DF2, 0.49 (43%) in r²SCAN+rVV10, 0.33 (29%) in optB88-vdW and 0.29 (25%) in RPBE. In rev-vdW-DF2, all of them were too strong. RPBE's error is mostly that of NH₃ and two alkanes, which it binds too weakly or not at all. In rev-vdW-DF2, 7 differences between them of over 0.2 eV (0.61 on average) were 25% off, and 100% had the right sign. So rev-vdW-DF2 missed our pass mark (0.2 eV and 25%, with differences under 50% off and 85% right in sign). Trends between faces are barely tested. No measured case had a halogen, a precursor or a large ligand, or was on Mo or a compound."], "this_network": {"fragments": 88, "steps": {"with a saddle": 133, "with no saddle on their lowest proposed path": 2, "with an estimated top": 3, "dropped, since a fragment of theirs falls apart by itself": 1}, "layers": 20}, "how_steps_are_given": "Each functional's list is the reaction energy and the barrier (electronic, in eV), and log10 of the rate constant per second at 200, 300 and 400 °C. All are for the bare face, and count from reactants that lie apart, so crowding changes them. A rate is the constant times each reactant's coverage, and a landing's is for one site at its dose's pressure. The bonds and the prefactor are rev-vdW-DF2's, and the prefactor goes with the electronic barrier at 300 °C. The lists of fastest steps rank only scissions, chosen transfers and desorption, and not additions or most other reverse steps, which may be faster.", "cycle": {"simulation": "rev-vdW-DF2's at 400 °C", "outcome": "no growth of Ni, with solid Si favoured; the precursor by itself deposits more if its residues can form Ni3C (which is unstable to its elements at 300 °C, and so stands for an impure film)", "route": "A closed route for one unit of film, which doesn't run at any useful rate. It's pieced together from the commonest steps in any of that simulation's cycles, with a preference for taking up a co-reactant and for ordinary by-products.", "net": {"reaction": "Ni(dmap)2(g) + 2 SiH4(g) → Ni(s) + 2 SiH3OCH(CH2N(CH3)2)(CH3)(g) + H2(g)", "electronic energy, and free energy at 200, 300 and 400 °C with each gas at 1 bar, in eV": {"rev-vdW-DF2": [-2.16, -2.36, -2.41, -2.46], "r²SCAN+rVV10": [-2.1, -2.3, -2.35, -2.4], "optB88-vdW": [-2.09, -2.29, -2.34, -2.4], "RPBE": [-2.06, -2.26, -2.31, -2.36]}, "agreement": "The functionals agree on the sign at 300 °C, where they differ by up to 0.10 eV, or 4% of its mean size.", "by_other_methods": {"about": "Enthalpy at 298 K, partly from measurement. The gases and the solid's free atoms are in each method, in Gaussians, with rev-vdW-DF2's vibrations. The atoms condense by their elements' measured enthalpies of sublimation (CRC Handbook, 2000), and a compound forms from its elements in rev-vdW-DF2. It has no spin–orbit coupling, whose lowering of a heavy atom would put deposition further downhill. No rate or simulation uses it. Against the tabulated enthalpies of 12 reductions of gaseous halides and oxides by H₂, the mean absolute error was 0.46 eV (20% of the mean size) in ωB97M-V, 0.55 (23%) in ωB97M(2) and 0.35 (15%) in CCSD(T). So ωB97M-V missed our pass mark (0.5 eV and 15%). On the 26 reactions by which the slabs' methods were checked, the mean absolute error was 0.72 eV (21% of the mean size) in ωB97M-V, 0.85 (25%) in ωB97M(2) and 0.32 (9.4%) in CCSD(T). On the 3 that burn ligands, the mean absolute error was 1.68 eV (2.7% of the mean size) in ωB97M-V, 1.68 (2.7%) in ωB97M(2) and 0.32 (2.1%) in CCSD(T) (on the 1 that gave a value). No scored case had Rh or Ir. The double hybrid ωB97M(2) can break down on Ni and Co complexes: it gives 4.0 eV for Ni(CO)4 → Ni + 4 CO, over twice CCSD(T)'s 1.9. No scored case had Co.", "enthalpy_at_25_°C_eV": {"CCSD(T)": -1.64, "ωB97M-V": -2.42, "ωB97M(2)": -1.39}}}, "doses": [{"dose": "Ni(dmap)2", "sum": "Ni(dmap)2(g) + 6 CHC* + 2 Si* → Ni(s) + 2 SiH3OCH(CH2N(CH3)2)(CH3)(g) + 6 C2*", "steps": [{"step": "Ni(dmap)2(g) → Ni(dmap)2*", "rev-vdW-DF2": [-2.28, 0.0, 3.7, 3.7, 3.6], "r²SCAN+rVV10": [-2.98, 0.0, 3.7, 3.7, 3.6], "optB88-vdW": [-2.53, 0.0, 3.7, 3.7, 3.6], "RPBE": [0.22, 0.22, -3.9, -3.4, -3.0]}, {"step": "Ni(dmap)2* → Ni(dmap)* + dmap*", "note": "Its top is the highest of several saddles.", "rev-vdW-DF2": [-0.45, 0.83, 4.1, 5.7, 6.8], "r²SCAN+rVV10": [-0.58, 0.71, 5.4, 6.7, 7.7], "optB88-vdW": [-0.4, 0.82, 4.2, 5.8, 6.8], "RPBE": [-0.57, 0.77, 4.7, 6.2, 7.2], "bonds_at_the_saddle": "Ni–N 2.22 Å", "log10_prefactor": 13.0}, {"step": "Ni(dmap)* → Ni* + dmap*", "note": "Its lowest proposed path had no saddle. Any further barrier is the height of a pose on that path over the lowest one.", "rev-vdW-DF2": [0.31, 6.1, 7.0, 7.7], "r²SCAN+rVV10": [0.21, 0.36, 8.0, 8.6, 9.0], "optB88-vdW": [0.31, 0.56, 5.9, 6.9, 7.6], "RPBE": [0.78, 1.17, -0.6, 1.5, 3.0], "log10_prefactor": 11.8}, {"step": "CHC* → C2* + H*", "times": "6", "rev-vdW-DF2": [0.51, 1.3, 1.0, 3.1, 4.7], "r²SCAN+rVV10": [0.42, 1.28, 1.2, 3.3, 4.8], "optB88-vdW": [0.53, 1.35, 0.4, 2.6, 4.2], "RPBE": [0.57, 1.35, 0.4, 2.7, 4.3], "bonds_at_the_saddle": "C–H 1.46 Å", "log10_prefactor": 14.5}, {"step": "Si* + H* → SiH*", "times": "2", "rev-vdW-DF2": [0.17, 0.76, 5.3, 6.7, 7.7], "r²SCAN+rVV10": [0.13, 0.72, 5.7, 7.0, 8.0], "optB88-vdW": [0.14, 0.73, 5.6, 7.0, 7.9], "RPBE": [0.06, 0.68, 6.1, 7.4, 8.3], "bonds_at_the_saddle": "Si–H 1.54 Å", "log10_prefactor": 13.4}, {"step": "SiH* + H* → SiH2*", "times": "2", "rev-vdW-DF2": [0.33, 0.33, 9.6, 10.3, 10.9], "r²SCAN+rVV10": [0.24, 0.28, 10.5, 11.1, 11.5], "optB88-vdW": [0.32, 0.34, 9.7, 10.4, 10.9], "RPBE": [0.28, 0.3, 10.1, 10.7, 11.2], "bonds_at_the_saddle": "Si–H 2.00 Å", "log10_prefactor": 13.3}, {"step": "SiH2* + H* → SiH3*", "times": "2", "rev-vdW-DF2": [0.29, 0.32, 9.8, 10.5, 10.9], "r²SCAN+rVV10": [0.22, 0.27, 10.6, 11.1, 11.5], "optB88-vdW": [0.28, 0.32, 10.0, 10.6, 11.0], "RPBE": [0.25, 0.29, 10.2, 10.8, 11.2], "bonds_at_the_saddle": "Si–H 1.99 Å", "log10_prefactor": 13.2}, {"step": "dmap* + SiH3* → SiH3OCH(CH2N(CH3)2)(CH3)*", "times": "2", "note": "Its top isn't a converged saddle, but is held where a learned potential's was. In DFT further bonds parted beyond its top.", "rev-vdW-DF2": [1.61, 1.8, -5.0, -1.5, 0.9], "r²SCAN+rVV10": [2.23, 2.38, -11.2, -6.7, -3.5], "optB88-vdW": [1.39, 1.56, -2.4, 0.6, 2.7], "RPBE": [0.63, 7.4, 8.7, 9.6], "log10_prefactor": 14.3}, {"step": "SiH3OCH(CH2N(CH3)2)(CH3)* → SiH3OCH(CH2N(CH3)2)(CH3)(g)", "times": "2", "rev-vdW-DF2": [0.79, 0.79, 8.3, 9.8, 10.7], "r²SCAN+rVV10": [0.89, 0.89, 7.3, 8.9, 10.0], "optB88-vdW": [0.93, 0.93, 6.8, 8.5, 9.7], "RPBE": [-0.28, 0.0, 13.0, 13.1, 13.1], "log10_prefactor": 16.7}, {"step": "Ni* → Ni(s)", "reaction_energy_eV": {"rev-vdW-DF2": -1.17, "r²SCAN+rVV10": -1.26, "optB88-vdW": -1.11, "RPBE": -1.05}}]}, {"dose": "SiH4", "sum": "2 SiH4(g) + 6 C2* → H2(g) + 6 CHC* + 2 Si*", "steps": [{"step": "SiH4(g) → SiH4*", "times": "2", "rev-vdW-DF2": [-1.83, 0.0, 5.2, 5.1, 5.1], "r²SCAN+rVV10": [-2.15, 0.0, 5.2, 5.1, 5.1], "optB88-vdW": [-1.59, 0.0, 5.2, 5.1, 5.1], "RPBE": [-1.0, 0.0, 5.2, 5.1, 5.1]}, {"step": "SiH4* → SiH* + 3 H*, with no saddle by assumption", "times": "2", "note": "Many starts of SiH4* fell apart as they relaxed on the learned potential PET-MAD, so the simulation lets it split and rejoin with no saddle, beside any path that has one. DFT didn't test that.", "reaction_energy_eV": {"rev-vdW-DF2": -1.01, "r²SCAN+rVV10": -0.78, "optB88-vdW": -1.0, "RPBE": -0.9}}, {"step": "SiH* → Si* + H*", "times": "2", "rev-vdW-DF2": [-0.17, 0.58, 7.3, 8.3, 9.0], "r²SCAN+rVV10": [-0.13, 0.59, 7.2, 8.2, 9.0], "optB88-vdW": [-0.14, 0.59, 7.2, 8.3, 9.0], "RPBE": [-0.06, 0.62, 6.9, 8.0, 8.7], "bonds_at_the_saddle": "Si–H 1.54 Å", "log10_prefactor": 13.4}, {"step": "C2* + H* → CHC*", "times": "6", "rev-vdW-DF2": [-0.51, 0.79, 5.5, 6.9, 7.9], "r²SCAN+rVV10": [-0.42, 0.86, 4.7, 6.3, 7.4], "optB88-vdW": [-0.53, 0.82, 5.1, 6.6, 7.6], "RPBE": [-0.57, 0.78, 5.6, 7.0, 7.9], "bonds_at_the_saddle": "C–H 1.46 Å", "log10_prefactor": 13.8}, {"step": "2 H* → H2*, with no saddle by assumption", "note": "Many starts of H2* fell apart as they relaxed on the learned potential PET-MAD, so the simulation lets it split and rejoin with no saddle, beside any path that has one. DFT didn't test that.", "reaction_energy_eV": {"rev-vdW-DF2": 0.82, "r²SCAN+rVV10": 0.85, "optB88-vdW": 0.79, "RPBE": 0.76}}, {"step": "H2* → H2(g)", "rev-vdW-DF2": [0.26, 0.26, 11.8, 12.2, 12.4], "r²SCAN+rVV10": [0.35, 0.35, 10.9, 11.4, 11.7], "optB88-vdW": [0.2, 0.2, 12.5, 12.7, 12.9], "RPBE": [0.0, 0.0, 13.0, 13.1, 13.1], "log10_prefactor": 14.4}]}]}, "competing_reactions": {"fastest_steps_of_each_reactant_and_ligand": {"Ni(dmap)2*": [{"step": "Ni(dmap)2* → Ni(CH3N(CH3)CH2C(CH3)O)(dmap)* + H*", "rev-vdW-DF2": [-0.42, 0.79, 7.4, 8.6, 9.5], "r²SCAN+rVV10": [-0.34, 1.04, 4.7, 6.4, 7.7], "optB88-vdW": [-0.31, 0.86, 6.6, 8.0, 9.0], "RPBE": [0.09, 0.63, 9.1, 10.0, 10.7], "bonds_at_the_saddle": "C–H 1.68 Å", "log10_prefactor": 15.6}, {"step": "Ni(dmap)2* → Ni(CH3N(CH2)CH2CH(CH3)O)(dmap)* + H*", "rev-vdW-DF2": [-0.37, 0.81, 5.6, 6.8, 7.7], "r²SCAN+rVV10": [-0.42, 0.89, 4.8, 6.2, 7.2], "optB88-vdW": [-0.21, 0.92, 4.5, 5.9, 6.9], "RPBE": [0.2, 1.14, 2.1, 4.0, 5.3], "bonds_at_the_saddle": "C–H 1.53 Å", "log10_prefactor": 14.0}, {"step": "Ni(dmap)2* + H* → Ni(dmap)* + Hdmap*", "note": "Its top is the highest of several saddles.", "rev-vdW-DF2": [0.39, 0.95, 4.1, 5.8, 7.0], "r²SCAN+rVV10": [0.66, 1.14, 2.0, 4.1, 5.5], "optB88-vdW": [0.41, 0.99, 3.7, 5.4, 6.7], "RPBE": [-0.14, 1.03, 3.2, 5.0, 6.3], "bonds_at_the_saddle": "Ni–O 1.96 Å, O–H 1.44 Å", "log10_prefactor": 14.1}, {"step": "Ni(dmap)2* → Ni(dmap)2(g)", "rev-vdW-DF2": [2.28, 2.28, -6.0, -1.9, 1.1], "r²SCAN+rVV10": [2.98, 2.98, -13.4, -7.9, -4.1], "optB88-vdW": [2.53, 2.53, -8.7, -4.0, -0.8], "RPBE": [-0.22, 0.0, 13.0, 13.1, 13.1], "log10_prefactor": 18.2}], "SiH4*": [{"step": "SiH4* → SiH* + 3 H*, with no saddle by assumption", "values": "as above"}, {"step": "SiH4* → SiH4(g)", "rev-vdW-DF2": [1.83, 1.83, -5.1, -1.7, 0.7], "r²SCAN+rVV10": [2.15, 2.15, -8.5, -4.5, -1.7], "optB88-vdW": [1.59, 1.59, -2.6, 0.4, 2.5], "RPBE": [1.0, 1.0, 3.7, 5.6, 6.9], "log10_prefactor": 14.4}], "dmap*": [{"step": "dmap* → CH3N(CH3)CH2C(CH3)O* + H*", "rev-vdW-DF2": [0.16, 0.87, 5.5, 6.9, 7.9], "r²SCAN+rVV10": [0.29, 1.0, 4.2, 5.8, 7.0], "optB88-vdW": [0.25, 0.97, 4.5, 6.1, 7.2], "RPBE": [0.39, 1.01, 4.1, 5.7, 6.8], "bonds_at_the_saddle": "C–H 1.50 Å", "log10_prefactor": 14.6}, {"step": "dmap* → CH3N(CH2)CH2CH(CH3)O* + H*", "rev-vdW-DF2": [0.04, 0.88, 5.1, 6.4, 7.4], "r²SCAN+rVV10": [0.11, 0.9, 4.9, 6.3, 7.3], "optB88-vdW": [0.13, 0.99, 3.9, 5.5, 6.6], "RPBE": [0.28, 1.08, 2.9, 4.6, 5.9], "bonds_at_the_saddle": "C–H 1.53 Å", "log10_prefactor": 14.2}]}, "the_precursor_alone": {"about": "One dose and purge of the precursor on the clean face at 400 °C, in rev-vdW-DF2's simulation.", "gases_given_off_less_taken_up_per_nm2": {"CH3N(CH3)CH2C(CH3)O(g)": 92, "H2(g)": 63, "Ni(dmap)2(g)": -48, "HCN(g)": 3.1, "CO(g)": 2.8, "CO2(g)": 0.14, "C2H2(g)": 0.03}, "left_on_each_nm2": {"C2*": 4.7, "C*": 0.093}, "one_of_its_routes": "Ni(dmap)2(g) → Ni(s) + 2 CH3N(CH3)CH2C(CH3)O(g) + H2(g)", "steps": [{"step": "Ni(dmap)2(g) → Ni(dmap)2*", "values": "as above"}, {"step": "Ni(dmap)2* → Ni(CH3N(CH3)CH2C(CH3)O)(dmap)* + H*", "values": "as above"}, {"step": "Ni(CH3N(CH3)CH2C(CH3)O)(dmap)* → Ni(dmap)* + CH3N(CH3)CH2C(CH3)O*", "note": "Its lowest proposed path had no saddle. Any further barrier is the height of a pose on that path over the lowest one.", "rev-vdW-DF2": [0.13, 0.61, 7.5, 8.7, 9.6], "r²SCAN+rVV10": [0.05, 0.53, 8.3, 9.4, 10.2], "optB88-vdW": [0.16, 0.57, 7.9, 9.0, 9.9], "RPBE": [-0.26, 0.49, 8.8, 9.8, 10.5], "log10_prefactor": 14.1}, {"step": "Ni(dmap)* → Ni(CH3N(CH3)CH2C(CH3)O)* + H*", "rev-vdW-DF2": [0.11, 0.9, 5.8, 7.2, 8.2], "r²SCAN+rVV10": [0.34, 1.04, 4.4, 6.0, 7.2], "optB88-vdW": [0.17, 0.95, 5.3, 6.8, 7.8], "RPBE": [0.05, 0.99, 4.9, 6.4, 7.5], "bonds_at_the_saddle": "C–H 1.62 Å", "log10_prefactor": 15.1}, {"step": "Ni(CH3N(CH3)CH2C(CH3)O)* → Ni* + CH3N(CH3)CH2C(CH3)O*", "rev-vdW-DF2": [0.37, 0.68, 3.7, 4.9, 5.8], "r²SCAN+rVV10": [0.16, 0.35, 7.2, 7.8, 8.2], "optB88-vdW": [0.4, 0.71, 3.4, 4.7, 5.6], "RPBE": [1.12, 1.53, -5.4, -2.6, -0.6], "bonds_at_the_saddle": "Ni–O 2.56 Å", "log10_prefactor": 10.9}, {"step": "CH3N(CH3)CH2C(CH3)O* → CH3N(CH3)CH2C(CH3)O(g)", "times": "2", "rev-vdW-DF2": [1.6, 1.6, 3.7, 6.5, 8.5], "r²SCAN+rVV10": [2.11, 2.11, -1.7, 2.1, 4.8], "optB88-vdW": [1.68, 1.68, 2.9, 5.9, 7.9], "RPBE": [-0.38, 0.0, 13.0, 13.1, 13.1], "log10_prefactor": 20.6}, {"step": "2 H* → H2*, with no saddle by assumption", "values": "as above"}, {"step": "H2* → H2(g)", "values": "as above"}, {"step": "Ni* → Ni(s)", "values": "as above"}]}, "by_thermodynamics": {"about": "Each reactant's most favourable overall reaction by itself or with the film, whatever its rate, among the calculated solids and this network's gases, by rev-vdW-DF2's free energy at 300 °C.", "Ni(dmap)2": {"reaction": "Ni(dmap)2(g) → Ni(s) + 3 C(s) + CO2(g) + N2(g) + 6 CH4(g)", "electronic energy, and free energy at 200, 300 and 400 °C with each gas at 1 bar, in eV": {"rev-vdW-DF2": [-3.19, -8.85, -9.89, -10.92], "r²SCAN+rVV10": [-3.03, -8.68, -9.73, -10.75], "optB88-vdW": [-3.25, -8.9, -9.94, -10.97], "RPBE": [-5.11, -10.76, -11.8, -12.83]}, "agreement": "The functionals agree on the sign at 300 °C, where they differ by up to 2.07 eV, or 20% of its mean size."}, "SiH4": {"reaction": "3 Ni(s) + SiH4(g) → Ni3Si(s) + 2 H2(g)", "electronic energy, and free energy at 200, 300 and 400 °C with each gas at 1 bar, in eV": {"rev-vdW-DF2": [-2.02, -2.55, -2.65, -2.76], "r²SCAN+rVV10": [-1.96, -2.5, -2.59, -2.7], "optB88-vdW": [-1.74, -2.27, -2.37, -2.48], "RPBE": [-1.72, -2.25, -2.35, -2.46]}, "agreement": "The functionals agree on the sign at 300 °C, where they differ by up to 0.30 eV, or 12% of its mean size."}}, "decomposition_in_the_gas": {"method": "Single points in Gaussian bases in our DFT code, on PBE0-D3(BJ) structures, for the single steps that a search with the learned potential OrbMol-v2 found likeliest. Saddles have transition-state theory's rates, and bonds that break without one a ceiling, from rejoining at every collision. The rates are for 10 Pa of the vapour in 100 Pa of N2, and are forward ones alone, so less is lost where the products rejoin. Surfaces, chains and routes of several steps aren't counted, and can be far faster. Against 5 measured rates of silanes' and aluminium alkyls' eliminations at high pressure, the rates were off by a mean factor of 18.1 in ωB97M-V, 19.8 in PBE0-D3(BJ) and 86.0 in r²SCAN-D4. As free-energy barriers, in ωB97M-V, 8 differences between them of over 0.2 eV (0.68 on average) were 29% off, and 100% had the right sign. So ωB97M-V missed our pass mark (tenfold, with differences under 50% off and 85% right in sign). No transition metal's rate was checked, nor the slowing at low pressure. These rates aren't in the simulation.", "Ni(dmap)2": {"fastest_at_400_°C": "Ni(dmap)2 → NiH(dmap) + CH3N(CH3)CH2C(CH3)O", "doubts": ["Some of these results are doubtful; see the notes after them."], "log10 of the calculated channels' forward rate per second at 200, 300 and 400 °C": {"ωB97M-V": [-4.7, -1.4, 0.9], "PBE0-D3(BJ)": [-3.3, -0.3, 1.9], "r²SCAN-D4": [-3.3, 0.2, 2.5], "ωB97M(2)": [-8.7, -3.2, 0.1], "CCSD(T)": [-6.8, -1.6, 0.8]}, "notes_on_the_results": {"doubts": ["The total lacks Ni(dmap)2 → Ni(dmap)(CH3) + CH3N(CH3)CH2CHO, which has no rate but may be faster.", "The fastest channel, Ni(dmap)2 → NiH(dmap) + CH3N(CH3)CH2C(CH3)O, needs a change of spin, so its real rate may be lower by many powers of ten.", "ωB97M-V's energy of Ni(dmap)2 → NiH(dmap) + CH3N(CH3)CH2C(CH3)O is 44 kJ/mol below CCSD(T)'s 293 (both electronic), so the main value is unsure.", "The energy of Ni(dmap)2 → NiH(dmap) + CH3N(CH3)CH2C(CH3)O by ωB97M(2) lies 49 kJ/mol outside the other functionals' 243 to 262 (all electronic). Either side may be wrong."]}}, "SiH4": {"fastest_at_400_°C": "SiH4 → SiH2 + H2", "doubts": ["This molecule is one of the check's. At 837 °C and high pressure, ωB97M-V's rate for single molecules is 7.4 times too slow."], "log10 of the calculated channels' forward rate per second at 200, 300 and 400 °C": {"ωB97M-V": [-13.9, -9.4, -6.3], "PBE0-D3(BJ)": [-14.8, -10.2, -6.9], "r²SCAN-D4": [-15.2, -10.5, -7.2], "ωB97M(2)": [-14.9, -10.2, -7.0], "CCSD(T)": [-14.4, -9.8, -6.7]}}}}, "simulated_growth": {"about": "Simulated every 25 °C. Growth is the metal's atoms a nm² in the last cycle, and counts from 0.15. It's unlimited, as in chemical vapour deposition, if it's over 30 or if a dose of the precursor by itself still deposits over a quarter as much after 200 to 1,900 s of it, on the shared steps, which lack any traps or routes that this cycle's add. That deposit may then still be changing, by tenfold or more. What one reactant deposits otherwise is named at about that share, and etching is a net loss of the metal. Such rates assume an endless supply of gas. Self-limited growth needn't be saturated, since the cycle may clear the residues that stop a reactant by itself. A window is where growth is self-limited, the metal's share of the deposit is within 9 at.% of the film's, the precursor doesn't go on depositing with its residues, and no foreign solid is named. One is named only if it's favoured at the end of every dose (in unlimited growth, of the precursor's), among the elements and the incomplete set of compounds, nearly all binary, that were calculated. The face also has to hold over one atom a nm² of each of its foreign elements, even if only in whole ligands, so a solid may be favoured within a window too. Of several, the one that gains most for each of its atoms is named, though another may be more stable. All four functionals put every checked deposition from a halide, a carbonyl or RuO4 too far uphill, by about half of its enthalpy's mean size, so a lack of growth, or etching, may be false even where they agree.", "doubt": "With no Hubbard U, rev-vdW-DF2 forms NiO from its elements with a static energy of -1.50 eV, 40% less in size than r²SCAN+rVV10's -2.51, so it may miss an oxide. The precursor's carbon has no sink in the model's main runs, so any that stays shuts the face, and limits the growth by assumption. A lack of deposition by the precursor alone, or a window's upper end, is therefore no sign that it's stable. In the other limit, if its carbon can also become graphite with no barrier, which may be too easy, the precursor alone first goes on depositing at 150 °C in rev-vdW-DF2. Only bare C atoms and chains become graphite, so any other fragments can jam the face, and delay that by over 100 K.", "rev-vdW-DF2": {"outcomes": {"50 to 150 °C": "no growth of Ni, with solid SiO2 favoured", "175 °C": "no growth of Ni, with solid SiO2 favoured; the precursor by itself deposits more if its residues can form Ni3C (which is unstable to its elements at 300 °C, and so stands for an impure film)", "200 to 400 °C": "no growth of Ni, with solid Si favoured; the precursor by itself deposits more if its residues can form Ni3C (which is unstable to its elements at 300 °C, and so stands for an impure film)", "425 to 650 °C": "unlimited growth, with solid Si favoured; the precursor by itself deposits more if its residues can form Ni3C (which is unstable to its elements at 300 °C, and so stands for an impure film)"}, "°C": [100, 150, 200, 250, 300, 350, 400], "Ni in a cycle": [0, 0, 0.062, 0.0077, 0.018, 0.048, 0.12], "Ni from the precursor alone, with no sink for its carbon": [0, 0, 0, 0.0098, 0.024, 0.048, 0.12], "the same if its residues can form solids": [0, 0, 0.37, 0.51, 0.67, 0.75, 0.88], "Ni from the precursor alone, if its residues can form solids, and its carbon graphite, with no barrier": [0, 0.19, 0.34, 0.46, 0.6, 0.7, 0.84], "still_changing_in_the_last_cycle": "200 to 250 °C", "earlier_cycles_that_did_grow_where_the_last_doesn't,_if_ten_or_more": {"225 °C": 42, "250 °C": 40, "275 °C": 26, "300 °C": 13}, "C left in broken ligands by its first dose": [11, 11, 11, 9.6, 7.8, 8.6, 9.5], "at_400_°C_where_the_cycles_give_no_growth": {"left_on_each_nm2": {"Si*": 19, "C2*": 4.7, "C*": 0.093}, "most_limiting_step": "Ni(dmap)2* → Ni(CH3N(CH3)CH2C(CH3)O)(dmap)* + H*, in the dose and purge of Ni(dmap)2. Its barrier on the bare face is 0.79 eV. Made ten times faster both ways, it raises the growth a few cycles later from 0.12 to 2.1, the most of 10 tried that pile up no residue. Over the last 20 of 200 more cycles the mean growth is 2.1 with that haste, and 0.12 without."}}, "r²SCAN+rVV10": {"outcomes": {"50 to 125 °C": "no growth of Ni, with solid SiO2 favoured", "150 to 650 °C": "no growth of Ni, with solid Si favoured"}, "°C": [100, 150, 200, 250, 300, 350, 400], "Ni in a cycle": [0, 0, 0, 0, 0, 0, 0], "Ni from the precursor alone, with no sink for its carbon": [0, 0, 0, 0, 0, 0, 0], "Ni from the precursor alone, if its residues can form solids, and its carbon graphite, with no barrier": [0.021, 0.028, 1.9, 11, 120, 1100, 7400], "C left in broken ligands by its first dose": [11, 12, 11, 9.3, 9.0, 9.1, 9.5], "at_400_°C_where_the_cycles_give_no_growth": {"left_on_each_nm2": {"Si*": 20, "C2*": 4.7, "C*": 0.058}, "most_limiting_step": "C2H2* → C2H2(g), in the dose and purge of Ni(dmap)2. Its barrier on the bare face is 2.99 eV. Made ten times faster both ways, it raises the growth a few cycles later from 0.001 to 0.02, the most of 26 tried that pile up no residue. Over the last 20 of 200 more cycles the mean growth is 0.022 with that haste, and 0.00069 without."}}, "optB88-vdW": {"outcomes": {"50 to 150 °C": "no growth of Ni, with solid SiO2 favoured", "175 °C": "no growth of Ni, with solid SiO2 favoured; the precursor by itself deposits more if its residues can form Ni3C (which is unstable to its elements at 300 °C, and so stands for an impure film)", "200 °C": "self-limited growth, with solid Si favoured; the precursor by itself deposits more if its residues can form Ni3C (which is unstable to its elements at 300 °C, and so stands for an impure film)", "225 to 325 °C": "unlimited growth, with solid Si favoured; the precursor by itself deposits more if its residues can form Ni3C (which is unstable to its elements at 300 °C, and so stands for an impure film)", "350 to 650 °C": "unlimited growth, with solid Si favoured"}, "°C": [100, 150, 200, 250, 300, 350, 400], "Ni in a cycle": [0, 0, 0.18, 0.21, 0.36, 3.5, 12], "Ni from the precursor alone, with no sink for its carbon": [0.024, 0, 0.021, 0.27, 0.66, 3.6, 12], "the same if its residues can form solids": [0.024, 0, 0.84, 2.0, 3.5, 4.1, 4.4], "Ni from the precursor alone, if its residues can form solids, and its carbon graphite, with no barrier": [0.024, 0.25, 0.8, 1.8, 2.9, 3.6, 4.0], "still_changing_in_the_last_cycle": "100, 175 and 225 °C", "C left in broken ligands by its first dose": [11, 11, 11, 10, 7.4, 8.9, 9.4], "at_175_°C_where_the_cycles_give_no_growth": {"left_on_each_nm2": {"Si*": 19, "CH3N(C)CHC*": 1.7, "O*": 1.5, "CHC*": 1.5}, "most_limiting_step": "Ni(dmap)2* → Ni(CH3N(CH3)CH2C(CH3)O)(dmap)* + H*, in the dose and purge of Ni(dmap)2. Its barrier on the bare face is 0.86 eV. Made ten times faster both ways, it raises the growth a few cycles later from 0.03 to 0.27, the most of 14 tried that pile up no residue. Over the last 20 of 200 more cycles the mean growth is 0.18 with that haste, and 0.047 without."}}, "RPBE": {"outcomes": {"50 to 650 °C": "no growth of Ni, with solid Si favoured"}, "°C": [100, 150, 200, 250, 300, 350, 400], "Ni in a cycle": [0, 0, 0, 0, 0, 0, 0], "Ni from the precursor alone, with no sink for its carbon": [0, 0, 0, 0, 0, 0, 0], "Ni from the precursor alone, if its residues can form solids, and its carbon graphite, with no barrier": [0, 0, 0, 0, 0, 0, 0], "C left in broken ligands by its first dose": [0, 0, 0, 0, 0, 0, 0], "at_400_°C_where_the_cycles_give_no_growth": {"left_on_each_nm2": {"Si*": 19}, "most_limiting_step": "Ni(dmap)2* → Ni(CH3N(CH3)CH2C(CH3)O)(dmap)* + H*, in the dose and purge of Ni(dmap)2. Its barrier on the bare face is 0.63 eV. Made ten times faster both ways, it raises the growth a few cycles later from 0.0001 to 0.00099, the most of 9 tried that pile up no residue. Over the last 20 of 200 more cycles the mean growth is 0.00099 with that haste, and 0.0001 without."}}, "rev-vdW-DF2, if every adsorbate crowds every other": {"50 to 150 °C": "no growth of Ni, with solid SiO2 favoured", "175 °C": "no growth of Ni, with solid C favoured", "200 to 275 °C": "no growth of Ni, with solid C favoured; the precursor by itself deposits more if its residues can form Ni3C (which is unstable to its elements at 300 °C, and so stands for an impure film)", "300 °C": "no growth of Ni, with solid NiSi favoured; the precursor by itself deposits more if its residues can form Ni3C (which is unstable to its elements at 300 °C, and so stands for an impure film)", "325 °C": "no growth of Ni, with solid Ni3Si2 favoured; the precursor by itself deposits more if its residues can form Ni3C (which is unstable to its elements at 300 °C, and so stands for an impure film)", "350 to 650 °C": "no growth of Ni, with solid NiSi favoured; the precursor by itself deposits more if its residues can form Ni3C (which is unstable to its elements at 300 °C, and so stands for an impure film)"}}, "one_simulated_cycle": {"about": "Cycle 100 of rev-vdW-DF2's simulation at 400 °C, on each nm². Only the largest amounts are given.", "doses": [{"dose": "Ni(dmap)2", "gases_given_off_less_taken_up": {"CH3N(CH3)CH2C(CH3)O(g)": 0.23, "H2(g)": 0.12, "Ni(dmap)2(g)": -0.12}, "left_after_its_purge": {"Si*": 19, "C2*": 4.7, "C*": 0.093}}, {"dose": "SiH4", "gases_given_off_less_taken_up": {"H2(g)": 0.0063}, "left_after_its_purge": {"Si*": 19, "C2*": 4.7, "C*": 0.093}}]}, "simulated_window_up_to_400_°C": {"rev-vdW-DF2": "none", "r²SCAN+rVV10": "none", "optB88-vdW": "none", "RPBE": "none", "agreement": "No functional has one.", "rev-vdW-DF2, if every adsorbate crowds every other": "none", "self-limited growth, without the window's other conditions": {"rev-vdW-DF2": "none", "r²SCAN+rVV10": "none", "optB88-vdW": "200 °C", "RPBE": "none"}}}